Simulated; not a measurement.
{"material": "amorphous Al₆₃Si₃₂B₅ oxynitride with 33% N", "nominal_atomic_percent": {"Al": 25.98, "B": 2.06, "N": 19.39, "O": 39.37, "Si": 13.2}, "how_its_cells_were_made": "The learned potential PET-MAD-S 1.6 cooled 6 melts of about 98 atoms (starting temperature 3900 to 4500 K) at 110 to 120 K/ps, with its pressure corrected to DFT's, to 45% of their starting temperature, and then to 300 K in a few ps. VASP, in r²SCAN+rVV10 without spin, then relaxed each glass's atoms and volume at 0 K. Springs kept the hot anions from pairing. So fast a quench leaves more disorder than a real glass has, and the composition may really crystallise or unmix.", "cell": "Number 1 of 6. One cell's values scatter about the glass's.", "atoms_in_the_cell": {"Al": 25, "B": 2, "N": 19, "O": 38, "Si": 13}, "structure": {"method": "A learned potential's quench, last relaxed in r²SCAN+rVV10 by our DFT code.", "cubic_cell_side_angstrom": 10.276, "positions_angstrom": {"Al": [[5.68, 4.99, 1.7], [2.86, 1.0, 7.15], [1.24, 3.16, 4.35], [3.52, 5.31, 9.75], [1.01, 3.38, 7.02], [2.32, 8.07, 0.43], [4.93, 8.21, 0.03], [3.96, 3.58, 5.72], [8.84, 9.34, 9.45], [2.45, 0.22, 2.84], [0.53, 6.13, 5.18], [0.66, 0.47, 4.91], [9.14, 2.21, 9.0], [6.89, 2.77, 3.81], [0.51, 7.61, 8.23], [9.34, 4.88, 2.56], [6.62, 2.68, 6.73], [5.67, 7.59, 3.22], [3.39, 5.47, 3.93], [6.12, 5.52, 8.65], [8.18, 10.26, 3.57], [7.3, 7.74, 7.26], [5.8, 2.94, 9.48], [3.89, 0.44, 10.19], [0.97, 7.58, 3.13]], "B": [[5.39, 0.25, 3.52], [9.44, 8.04, 6.52]], "N": [[6.63, 0.93, 3.55], [0.65, 7.67, 6.29], [9.06, 8.34, 7.91], [9.7, 6.43, 3.66], [0.36, 2.18, 5.82], [4.2, 0.85, 2.95], [4.93, 1.81, 0.37], [9.13, 0.19, 5.13], [5.2, 9.11, 4.17], [0.16, 3.41, 8.6], [7.41, 5.68, 1.25], [3.6, 8.04, 6.25], [1.43, 8.73, 9.24], [9.9, 0.62, 9.78], [5.22, 4.68, 10.16], [2.0, 4.56, 0.19], [1.61, 9.14, 4.05], [1.56, 0.2, 1.15], [8.37, 7.44, 5.82]], "O": [[9.67, 4.88, 0.52], [1.7, 10.13, 6.38], [0.92, 4.59, 5.75], [0.69, 6.0, 8.65], [6.37, 7.36, 9.49], [7.9, 5.5, 8.85], [2.82, 2.78, 6.89], [3.58, 5.64, 7.98], [8.36, 1.75, 7.48], [1.45, 1.49, 3.65], [6.8, 6.45, 3.93], [2.95, 3.77, 4.3], [7.86, 2.72, 5.41], [3.65, 7.0, 10.19], [4.19, 5.43, 5.55], [0.82, 4.17, 2.84], [8.64, 8.13, 0.43], [9.21, 0.57, 2.25], [8.03, 8.54, 3.27], [2.01, 6.51, 4.18], [6.06, 3.9, 7.87], [4.81, 9.6, 9.06], [6.2, 9.24, 6.92], [5.5, 2.94, 5.36], [4.23, 0.39, 6.28], [8.21, 3.69, 3.03], [1.32, 7.3, 1.53], [4.56, 6.07, 2.73], [5.83, 6.63, 7.19], [2.54, 0.86, 8.95], [3.02, 2.93, 1.91], [7.77, 3.11, 9.96], [5.54, 3.41, 2.56], [3.68, 9.22, 0.88], [7.31, 10.1, 9.24], [5.81, 1.55, 7.99], [0.4, 2.56, 1.07], [6.04, 8.01, 1.49]], "Si": [[0.59, 4.71, 9.56], [0.03, 1.0, 1.24], [8.12, 4.74, 10.25], [4.81, 9.26, 5.79], [7.31, 7.29, 0.64], [1.63, 3.55, 1.48], [1.28, 0.02, 9.72], [6.08, 10.26, 8.28], [4.5, 2.21, 1.96], [4.21, 6.5, 6.78], [8.22, 7.21, 4.15], [2.0, 8.62, 5.68], [9.02, 1.67, 5.93]]}}, "density": {"method": "The volume that VASP's r²SCAN+rVV10 gave after the learned potential's quench.", "known_error": "It was 4% from the measured density (root mean square) in 45 oxide glasses and dense films.", "g_per_cm3": 2.96}, "thermal_conductivity": {"method": "Calculated by the harmonic theory of Allen and Feldman, in r²SCAN+rVV10 without spin, by our plane-wave PAW DFT code. That relaxed the cell's atoms again at its volume, to 0.003 eV/Å, and found its force constants by perturbation theory, at 500 eV and Γ. They were interpolated to 4×4×4 wavevectors, with the long-ranged forces of the Born charges. A mode's diffusivity sums its couplings to the others by the heat flux, and we gave that sum's delta function a Gaussian's standard deviation of 1.7 meV, which is four spacings of the lower half of the modes. The modes have Bose–Einstein statistics, and the structure is frozen at every temperature. Anharmonicity, the long free paths of sound waves, any electrons' heat and a film's interfaces are left out.", "known_error": "It usually reads low, and it failed its check on films. For about 55 bulk oxide glasses at room temperature, it gave a median 0.8 of the measured value, and 0.65 to 1.1 for eight in ten. About a quarter of those were measured as diffusivities, which we multiplied by our own heat capacities. For 19 oxide and nitride films the median was 0.8 too, but that range was 0.5 to 1.6, and it predicted the changes between one laboratory's films no better than assuming none. In–Zn and In–Ga–Zn oxides read 0.45 to 0.75, and no oxide of Hf or Zr could be checked. Other temperatures are nearly unchecked, and the cold values can be much lower still, as Si₃N₄'s was at 100 K.", "at_300_k_w_per_m_k": 1.28, "along_x_y_and_z_at_300_k_w_per_m_k": [1.38, 1.26, 1.19], "by_temperature_w_per_m_k": {"100 K": 0.509, "150 K": 0.79, "200 K": 1.0, "250 K": 1.16, "300 K": 1.28, "400 K": 1.43, "500 K": 1.52, "600 K": 1.58}}, "dielectric_response": {"method": "Perturbation theory in r²SCAN+rVV10 by our DFT code, on a shifted 2×2×2 mesh, with the ions' part from the harmonic modes at Γ. One soft mode can dominate that part in a cell.", "known_error": "These weren't themselves checked against measurements. In 356 oxide cells both constants were a median 2% above those of a method in VASP, whose static constant erred by about 25% against measured oxides. That one was 1.6 to 1.8 times too high for five of nine films with much La or Zr, and only 0.4 to 0.6 of the four highest measured constants, those of Nb₂O₅, SrTa₂O₆, LaLuO₃ and a bismuth borate.", "electronic_dielectric_constant": 3.15, "static_dielectric_constant": 8.52, "mean_born_charges_e": {"Al": 2.78, "B": 1.93, "N": -2.2, "O": -1.9, "Si": 3.12}}, "run_times": ["r²SCAN+rVV10 relaxation, perturbation theory with a field and Allen–Feldman sums in our DFT code (97 atoms): 379 s on 16 vCPUs (AMD EPYC)."]}